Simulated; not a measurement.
{"formula": "MnCl2", "space_group": "P-3m1", "property": "magnetic ground state among collinear orders", "method": {"name": "r²SCAN+U+rVV10 (U = 1.7 eV on Mn)", "program": "dft", "known_error": "On oxides and halides with a U in our tests, it told rightly whether a magnet has a net moment or is an antiferromagnet in 158 of 184, missed measured ordered moments by 0.3 μB on average, and gave an order to 10 of 11 that really have none. Its competing phases and elements may have used any of our builds. Put on one zero, their energies agreed within 0.13 meV per atom in nine of ten, but about one magnetic run in fifty ended in another state."}, "notes": ["The moments are spins alone, and a site's is that within a sphere whose radius is about 0.4 of its atom's shortest bond.", "In our tests on five chlorides and bromides, the gap in r²SCAN with a U was up to 1.5 eV too narrow."], "caution": "Some of these results are doubtful; see the notes after them.", "values": {"magnetic_order": "antiferromagnetic", "kind_of_order_is_decided_in_this_method": true, "net_moment_μB_per_formula_unit": 0.0, "site_moments_μB": {"Mn": [4.5, -4.5], "Cl": [0.08, -0.08]}, "list_of_orders": [{"order": "the ground state's order (spins opposed in none of the Mn–Mn pairs at 3.69 Å, all at 5.81 Å and none at 6.39 Å)", "energy_meV_per_magnetic_atom": -0.5}, {"order": "parallel spins", "energy_meV_per_magnetic_atom": 0}, {"order": "spins opposed in 1/3 of the Mn–Mn pairs at 3.69 Å, half at 5.81 Å and 2/3 at 6.39 Å", "energy_meV_per_magnetic_atom": 0.3}, {"order": "spins opposed in 2/3 of the Mn–Mn pairs at 3.69 Å, all at 5.81 Å and 1/3 at 6.39 Å", "energy_meV_per_magnetic_atom": 1.7}]}, "structure": {"cell": {"a": 3.69, "c": 5.805}, "sites": [["Mn", "1a", 0, 0, 0], ["Cl", "2d", "1/3", "2/3", 0.2397]], "relaxed_in": "r²SCAN+U+rVV10 (U = 1.7 eV on Mn)", "starting_structure": "a calculated one from the Alexandria database"}, "ground_state": {"method": "r²SCAN+U+rVV10", "program": "dft", "energy_above_hull_meV_per_atom": 0}, "notes_on_the_results": {"notes": ["By their coarse meshes of k-points, the list's energies can be several meV off.", "Spins are parallel out to 3.69 Å, and opposed in all of the Mn–Mn pairs at 5.80 Å and in none at 6.39 Å. The spins form alternating (001) layers, 5.8 Å apart.", "This is the lowest state found from 11 collinear starts. The list's distances and energies, per Mn, are from rougher runs with fewer k-points, on the structure relaxed from parallel spins. With the two compared states relaxed and with the full k-points, this state lies 0.5 meV per Mn below parallel spins. The list leaves out further states, from +1.8 up."]}}